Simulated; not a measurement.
{"formula": "Au5Ge", "space_group": "C2", "property": "optical response and colour of a metal", "method": {"name": "r²SCAN", "program": "dft", "known_error": "In our tests on 21 metals, its reflectance near 633 nm missed the measured one by 4 percentage points in the median, but by 19 to 28 in copper, TiN and AuAl₂, and in an earlier test by 38 in VN."}, "notes": ["The spectrum is that of independent particles, without local fields or spin–orbit coupling. The free electrons' damping isn't calculated, but taken as 0.1 eV. The transitions between bands are smeared by 0.1 eV, and their lifetimes, which would smooth peaks and dips, are left out.", "A reflectance is a flat surface's at normal incidence, and the colour is that of its mirror reflection in daylight. They and ε are means over polarisations. The film is free-standing and has that mean ε, and the sunlight is AM1.5G. The sphere is far smaller than the wavelength, and a value for a range is a mean over photon energy.", "r²SCAN puts the filled d bands of Au too high, so any transitions from them begin too low, in a true metal by some tenths of an eV.", "The lowest plasmon is taken as the first energy at which ε₁ rises through zero with an ε₂ under 2, or under 5 if that zero is sharp."], "structure": {"cell": {"a": 8.644, "b": 5.071, "c": 5.615, "beta": 120.73}, "sites": [["Au", "2a", 0, 0, 0], ["Au", "4c", 0.167, 0.5028, 1.0016], ["Au", "4c", 0.1705, 0.6667, 0.5065], ["Ge", "2b", 0, 0.1918, 0.5]], "relaxed_in": "r²SCAN", "starting_structure": "a calculated one from the Alexandria database"}, "values": {"unscreened_plasma_energy_of_free_electrons_eV": 5.88, "least_unscreened_plasma_energy_over_polarisations_eV": 5.05, "polarisation_of_plasmon_and_onset": "in the direction in which the crystal conducts best", "lowest_plasmon_eV": null, "interband_onset_eV": null, "reflectance_percent": {"450 nm": 56, "550 nm": 68, "633 nm": 70, "650 nm": 70}, "permittivity_at_633_nm": {"ε1": -14, "ε2": 20}, "interband_ε2": {"0.5 eV": 84, "0.75 eV": 89, "1 eV": 54, "1.25 eV": 34, "1.5 eV": 26, "2 eV": 18, "3 eV": 10, "5 eV": 5.9}, "plasmonic_quality_−ε1/ε2_at_633_nm": 0.71, "colour_CIELAB": {"L*": 86, "a*": -2, "b*": 10, "C*": 10}, "sunlight_absorbed_by_an_opaque_piece_percent": 29, "daylight_through_a_10_nm_film_percent": 25, "width_of_hyperbolic_range_eV": 0.0, "absorption_of_a_small_sphere_in_water_um2_per_um3": {"400 to 700 nm": 19, "700 to 1350 nm": 3.4}, "mean_interband_ε2_from_800_to_2500_nm": 57}, "ground_state": {"method": "r²SCAN", "program": "dft", "energy_above_hull_meV_per_atom": 86, "magnetic_order": "none"}, "notes_on_the_results": {"notes": ["The free electrons' plasma energy is 5.88 eV (6.3 along b, 6.2 at 3° from a and 5.1 nearly perpendicular to the ab plane). The plasmon is given for light polarised in the direction in which the crystal conducts best. That polarisation's ε₁ first rises through zero at 11.01 eV, but with an ε₂ of 2.0 that is too damped to count as a plasmon. With such a loss a zero counts only if its width is under a fifth of its energy, and this one's width is 5.40 eV. That polarisation has no plasmon up to 22 eV.", "Up to 8 eV, the mean ε₂ of the transitions between bands has a local peak of 97 at 0.6 eV. For light polarised in the direction in which the crystal conducts best, the ε₂ of the transitions between bands is already over 1 at 0.3 eV, the lowest energy that is looked at, so no onset is given.", "At 633 nm, by axis, ε is −20 + 18i nearly perpendicular to the ab plane, −12 + 21i at 3° from a and −11 + 21i along b. Depending on the polarisation, the reflectance runs from 66 to 76%, a contrast of 11 points by the unrounded values.", "The absorption of a small sphere of it in water has no strong, clear peak between 0.5 and 5 eV, but rises to 83 μm² per μm³ by 5 eV. The sphere's plasmon needs ε₁ near −3.5 and a small ε₂.", "From 7.22 eV to 7.80 eV, ε₁ is negative for one polarisation and positive for another, and that is the widest of several such stretches. But to count as hyperbolic it has to be larger in size than ε₂ in both, and no such range is 0.05 eV wide. Within that stretch it comes nearest at 7.52 eV, where ε is −0.72 + 4.3i along b and 0.19 + 4.2i perpendicular to the ab plane."]}, "run_times": {"this_property": ["r²SCAN single point with independent-particle optics (6 atoms, 600 k-points, 88 bands, k·p interpolation between the k-points): 1.8 min on 4 vCPUs (AMD EPYC)."]}}